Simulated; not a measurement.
{"material": "amorphous Sc₂O₃ on InSb", "family": "amorphous insulators on silicon, germanium and other cubic channels", "design": {"channel": "InSb", "host": "Sc", "guest": null, "share": 0.2, "nitrogen": 0}, "what": "one periodic stack of amorphous Sc₂O₃ and InSb(001), with two interfaces", "formula": "In48Sc74O123Sb40", "method": "A stack is periodic, with two abrupt interfaces on InSb(001), and has no native oxide, interlayer, hydrogen or fixed charge. Both of the channel's faces end in In. The insulator has just enough extra anions to take the electrons of the faces' cut bonds. The insulator was melted and quenched between the faces by the learned potential PET-MAD, with every mass set to 25 u, under restraints that keep the channel whole, its back bonds free of anions, the anions apart and the film unpolarised. Then r²SCAN relaxed it for up to about eight steps at one k-point, with the channel's inner planes held, and lined up the two sides by the potentials at their atoms. The insulator's edges are medians over 6 cells of the glass alone, which PET-MAD quenched and r²SCAN relaxed. They are from PBE0 with 1/ε∞ of exact exchange, in one snapshot of PET-MAD's zero-point and 300 K vibrations. The channel's edges are HSE06's at r²SCAN's lattice, with the valence edge raised as spin–orbit coupling raises r²SCAN's. The code is our DFT code, but for the channel's lattice and spin–orbit shift and the glass's ε∞, which are VASP's.", "check_against_measurements": {"summary": "This method failed its check, against internal photoemission from one group on 12 channels and photoemission from seven groups on silicon. Between channels, a change in the insulator's conduction edge over the channel's valence edge was 0.68 eV off (root mean square), where 0.5 was allowed and predicting no change gives 0.70. A change of insulator was 0.69 eV off for electrons, against 0.64, and 0.87 for holes, against 0.92. Without silica, both were about twice as far off as predicting no change. Against internal photoemission, the conduction edges of insulators other than silica lay 0.5 eV too low on silicon, on average, and 0.5 eV too high on germanium. Barriers for holes were 0.7 eV too high on average, and Al₂O₃'s and HfO₂'s on silicon 0.9 to 2.3 eV too high. Nine of the alloy channels weren't compared, SiGe among them. The channel's gap, which the barrier for electrons subtracts, is unchecked, as are the density, the permittivity and the bonds.", "properties": {}}, "caveats": ["The potential feels no long-range field, and it sets where the ions near the interface end up, and so the interface's dipole. Melting eight pairs again in r²SCAN moved their mean barriers by up to 0.7 eV, and the standard errors leave that out.", "A stack has a gap if r²SCAN gives it over 0.3 eV at its one k-point. The others are averaged in, and the mean is unsound if they are the majority.", "By our own rule, a cell is partly crystallised if its cations' strongest Bragg peak is over half a perfect crystal's. Glassy ones have 0.15 to 0.4 of it, and some lie between.", "The hybrid's gaps of these glasses can miss those of real films by about 2 eV either way. Silica's is 9.9 eV against a measured 8.9 (Afanas'ev and Stesmans, 2000)."], "caution": "Some of these results are doubtful; see the notes after them.", "this_stack": {"electron_barrier_ev": 3.531, "hole_barrier_ev": 2.229, "r2scan_gap_at_one_k_point_ev": 1.008}, "mean_of_all_stacks": {"electron_barrier_ev": 3.278, "hole_barrier_ev": 2.483, "percent_with_a_gap": 90.0}, "partly_crystallised": false, "strongest_bragg_peak_of_the_cations": 0.218, "mean_atom_of_the_channel_faces": {"bonds_to_insulator_anions": 1.938, "bonds_to_insulator_cations": 0.188, "bonds_along_the_face": 0.0, "share_with_under_four_bonds": 0.062}, "largest_force_left_ev_angstrom": 0.336, "quench_ps": 13.8, "structure_from_learned_potential": {"lattice_angstrom": [[13.113, 0.0, 0.0], [0.0, 13.113, 0.0], [0.0, 0.0, 34.493]], "sites_fractional": [["In", 0.0139, 0.0011, 0.4764], ["In", 0.2562, 0.2912, 0.4766], ["In", 0.0356, 0.5579, 0.4824], ["In", 0.2563, 0.7457, 0.4735], ["In", 0.4967, 0.0183, 0.471], ["In", 0.6927, 0.2044, 0.4798], ["In", 0.4894, 0.4689, 0.4676], ["In", 0.7255, 0.7294, 0.4774], ["Sb", 0.11, 0.3916, 0.4316], ["Sb", 0.3615, 0.141, 0.4294], ["Sb", 0.1271, 0.8715, 0.4273], ["Sb", 0.3883, 0.6283, 0.4268], ["Sb", 0.6291, 0.3558, 0.4246], ["Sb", 0.8692, 0.1255, 0.4361], ["Sb", 0.6267, 0.8793, 0.429], ["Sb", 0.8735, 0.6256, 0.4312], ["In", 0.9974, 0.2509, 0.3832], ["In", 0.2509, 0.0031, 0.3805], ["In", 0.9957, 0.7479, 0.3799], ["In", 0.2495, 0.5019, 0.3824], ["In", 0.4944, 0.2458, 0.3782], ["In", 0.7539, 0.0014, 0.3816], ["In", 0.5066, 0.7564, 0.3796], ["In", 0.7529, 0.4983, 0.3807], ["Sb", 0.125, 0.125, 0.3326], ["Sb", 0.375, 0.375, 0.3326], ["Sb", 0.125, 0.625, 0.3326], ["Sb", 0.375, 0.875, 0.3326], ["Sb", 0.625, 0.125, 0.3326], ["Sb", 0.875, 0.375, 0.3326], ["Sb", 0.625, 0.625, 0.3326], ["Sb", 0.875, 0.875, 0.3326], ["In", 0.0, 0.0, 0.2851], ["In", 0.25, 0.25, 0.2851], ["In", 0.0, 0.5, 0.2851], ["In", 0.25, 0.75, 0.2851], ["In", 0.5, 0.0, 0.2851], ["In", 0.75, 0.25, 0.2851], ["In", 0.5, 0.5, 0.2851], ["In", 0.75, 0.75, 0.2851], ["Sb", 0.125, 0.375, 0.2376], ["Sb", 0.375, 0.125, 0.2376], ["Sb", 0.125, 0.875, 0.2376], ["Sb", 0.375, 0.625, 0.2376], ["Sb", 0.625, 0.375, 0.2376], ["Sb", 0.875, 0.125, 0.2376], ["Sb", 0.625, 0.875, 0.2376], ["Sb", 0.875, 0.625, 0.2376], ["In", 0.0, 0.25, 0.1901], ["In", 0.25, 0.0, 0.1901], ["In", 0.0, 0.75, 0.1901], ["In", 0.25, 0.5, 0.1901], ["In", 0.5, 0.25, 0.1901], ["In", 0.75, 0.0, 0.1901], ["In", 0.5, 0.75, 0.1901], ["In", 0.75, 0.5, 0.1901], ["Sb", 0.125, 0.125, 0.1426], ["Sb", 0.375, 0.375, 0.1426], ["Sb", 0.125, 0.625, 0.1426], ["Sb", 0.375, 0.875, 0.1426], ["Sb", 0.625, 0.125, 0.1426], ["Sb", 0.875, 0.375, 0.1426], ["Sb", 0.625, 0.625, 0.1426], ["Sb", 0.875, 0.875, 0.1426], ["In", 0.9962, 0.008, 0.0901], ["In", 0.259, 0.2419, 0.0929], ["In", 0.9951, 0.5029, 0.0938], ["In", 0.2548, 0.7451, 0.0927], ["In", 0.4989, 0.0049, 0.0941], ["In", 0.7524, 0.2515, 0.0944], ["In", 0.4894, 0.5081, 0.0934], ["In", 0.7569, 0.7479, 0.0943], ["Sb", 0.1241, 0.3727, 0.0469], ["Sb", 0.3996, 0.1402, 0.0416], ["Sb", 0.1439, 0.8831, 0.0441], ["Sb", 0.3665, 0.6171, 0.0394], ["Sb", 0.626, 0.3838, 0.0479], ["Sb", 0.8791, 0.1504, 0.0402], ["Sb", 0.6359, 0.8836, 0.0507], ["Sb", 0.8786, 0.6273, 0.0413], ["In", 0.0069, 0.2879, 0.9865], ["In", 0.3034, 0.9841, 0.9988], ["In", 0.057, 0.7158, 0.004], ["In", 0.2262, 0.4766, 0.9872], ["In", 0.5724, 0.2367, 0.9914], ["In", 0.7436, 0.017, 0.9997], ["In", 0.4989, 0.7688, 0.0061], ["In", 0.7003, 0.5455, 0.0012], ["O", 0.594, 0.1274, 0.7636], ["O", 0.9439, 0.215, 0.5635], ["Sc", 0.6898, 0.2399, 0.7448], ["Sc", 0.8868, 0.8168, 0.9396], ["Sc", 0.3887, 0.6995, 0.5995], ["O", 0.4854, 0.332, 0.7809], ["O", 0.534, 0.731, 0.5846], ["O", 0.0718, 0.5196, 0.6377], ["O", 0.048, 0.6873, 0.74], ["Sc", 0.7681, 0.2552, 0.8319], ["O", 0.2123, 0.28, 0.534], ["Sc", 0.3393, 0.3149, 0.7997], ["O", 0.0657, 0.0546, 0.8166], ["O", 0.5, 0.3333, 0.6606], ["O", 0.9253, 0.1378, 0.6759], ["Sc", 0.6604, 0.3377, 0.6634], ["Sc", 0.7383, 0.4744, 0.5978], ["O", 0.8591, 0.775, 0.7595], ["Sc", 0.1557, 0.6951, 0.922], ["Sc", 0.2452, 0.957, 0.7245], ["O", 0.387, 0.3769, 0.5771], ["Sc", 0.5788, 0.5281, 0.7315], ["Sc", 0.4278, 0.4381, 0.6297], ["O", 0.5643, 0.4672, 0.5202], ["Sc", 0.2112, 0.0994, 0.815], ["Sc", 0.9774, 0.228, 0.6228], ["Sc", 0.3402, 0.218, 0.5713], ["O", 0.1668, 0.6219, 0.9745], ["Sc", 0.9456, 0.2615, 0.7093], ["O", 0.13, 0.01, 0.6879], ["O", 0.8714, 0.9474, 0.9724], ["Sc", 0.4267, 0.664, 0.6918], ["O", 0.0839, 0.1132, 0.6078], ["O", 0.6107, 0.2992, 0.9378], ["Sc", 0.935, 0.1035, 0.789], ["O", 0.9205, 0.5361, 0.7143], ["O", 0.6958, 0.2844, 0.5301], ["O", 0.1631, 0.8603, 0.76], ["O", 0.4115, 0.9319, 0.5095], ["O", 0.9239, 0.2344, 0.8338], ["O", 0.4002, 0.9496, 0.7462], ["O", 0.2542, 0.052, 0.9482], ["O", 0.3727, 0.1569, 0.8111], ["O", 0.4929, 0.1985, 0.5638], ["Sc", 0.8103, 0.9043, 0.7252], ["O", 0.7998, 0.3264, 0.8839], ["O", 0.308, 0.3285, 0.741], ["O", 0.8384, 0.8141, 0.5873], ["Sc", 0.8125, 0.8402, 0.8128], ["Sc", 0.0501, 0.4648, 0.5833], ["O", 0.9753, 0.8286, 0.819], ["Sc", 0.3139, 0.4774, 0.5433], ["Sc", 0.6715, 0.0378, 0.801], ["O", 0.6025, 0.9102, 0.5631], ["Sc", 0.2661, 0.4756, 0.7193], ["Sc", 0.5367, 0.8703, 0.6222], ["Sc", 0.6043, 0.1926, 0.896], ["O", 0.6974, 0.1259, 0.8547], ["Sc", 0.5612, 0.3438, 0.5604], ["Sc", 0.594, 0.6502, 0.8357], ["O", 0.556, 0.4805, 0.5963], ["O", 0.5196, 0.9999, 0.8191], ["Sc", 0.0507, 0.5237, 0.749], ["Sc", 0.6595, 0.6536, 0.9255], ["Sc", 0.1818, 0.1983, 0.9191], ["Sc", 0.4468, 0.0879, 0.7649], ["Sc", 0.8219, 0.4493, 0.7554], ["O", 0.722, 0.5675, 0.7469], ["Sc", 0.4315, 0.1129, 0.658], ["O", 0.4783, 0.1173, 0.9025], ["O", 0.429, 0.7863, 0.6531], ["O", 0.6311, 0.5179, 0.8631], ["Sc", 0.7721, 0.0048, 0.8818], ["Sc", 0.4083, 0.0554, 0.8551], ["O", 0.6756, 0.8018, 0.6308], ["O", 0.7019, 0.9131, 0.8427], ["O", 0.3934, 0.8666, 0.5848], ["Sc", 0.6802, 0.4077, 0.902], ["O", 0.4316, 0.9197, 0.8892], ["O", 0.0275, 0.7564, 0.9452], ["Sc", 0.2088, 0.5424, 0.8353], ["O", 0.6788, 0.1967, 0.6858], ["O", 0.0943, 0.4429, 0.842], ["O", 0.2028, 0.3629, 0.9412], ["O", 0.196, 0.5315, 0.575], ["Sc", 0.0986, 0.4203, 0.9024], ["Sc", 0.6989, 0.6554, 0.6544], ["O", 0.7212, 0.1022, 0.5923], ["O", 0.705, 0.5103, 0.943], ["O", 0.2362, 0.7159, 0.6089], ["O", 0.8657, 0.0029, 0.8278], ["O", 0.036, 0.7746, 0.5688], ["O", 0.2395, 0.8222, 0.6921], ["Sc", 0.1326, 0.3648, 0.659], ["O", 0.7858, 0.7207, 0.9289], ["O", 0.957, 0.9435, 0.6281], ["O", 0.2456, 0.616, 0.6932], ["O", 0.3233, 0.0062, 0.6658], ["O", 0.6177, 0.0928, 0.9708], ["O", 0.6002, 0.7205, 0.5158], ["O", 0.145, 0.2218, 0.6806], ["O", 0.53, 0.5539, 0.7935], ["O", 0.8745, 0.6622, 0.6476], ["Sc", 0.2856, 0.8646, 0.6419], ["Sc", 0.9845, 0.9932, 0.6831], ["O", 0.2738, 0.4313, 0.6586], ["O", 0.0112, 0.5792, 0.542], ["Sc", 0.9321, 0.2532, 0.8964], ["O", 0.5702, 0.6002, 0.6795], ["Sc", 0.7001, 0.7739, 0.5704], ["Sc", 0.702, 0.7192, 0.7531], ["O", 0.7124, 0.7172, 0.8122], ["Sc", 0.4965, 0.8286, 0.5373], ["O", 0.2354, 0.0943, 0.7553], ["O", 0.3237, 0.1842, 0.6269], ["Sc", 0.3353, 0.81, 0.8523], ["Sc", 0.9984, 0.9506, 0.8514], ["O", 0.0485, 0.1666, 0.9496], ["O", 0.9744, 0.3519, 0.6641], ["O", 0.2825, 0.9535, 0.8392], ["Sc", 0.1767, 0.228, 0.7395], ["Sc", 0.1035, 0.1672, 0.5554], ["Sc", 0.9131, 0.5, 0.6554], ["O", 0.3525, 0.4136, 0.4909], ["O", 0.2986, 0.6709, 0.83], ["O", 0.122, 0.4148, 0.7181], ["Sc", 0.5568, 0.5904, 0.5554], ["O", 0.0798, 0.9901, 0.901], ["O", 0.5287, 0.0263, 0.6249], ["O", 0.8665, 0.1179, 0.9101], ["Sc", 0.5883, 0.0711, 0.5698], ["O", 0.6374, 0.9556, 0.911], ["O", 0.2075, 0.5605, 0.7689], ["O", 0.8119, 0.7139, 0.5263], ["O", 0.4359, 0.9017, 0.9779], ["O", 0.3859, 0.5866, 0.6377], ["O", 0.0546, 0.0222, 0.5324], ["O", 0.6741, 0.3321, 0.6005], ["O", 0.7887, 0.9712, 0.6738], ["O", 0.0217, 0.2183, 0.7574], ["O", 0.7165, 0.3625, 0.7924], ["Sc", 0.2207, 0.5783, 0.6383], ["Sc", 0.9075, 0.6844, 0.5694], ["Sc", 0.5669, 0.8736, 0.8633], ["O", 0.9449, 0.8402, 0.6937], ["O", 0.1925, 0.9329, 0.6016], ["O", 0.8261, 0.2454, 0.6284], ["O", 0.7476, 0.4826, 0.6541], ["O", 0.2513, 0.1206, 0.876], ["Sc", 0.378, 0.5913, 0.7866], ["O", 0.9752, 0.3713, 0.9355], ["Sc", 0.9668, 0.0347, 0.9375], ["O", 0.4783, 0.7805, 0.8222], ["Sc", 0.4586, 0.3179, 0.7207], ["Sc", 0.1554, 0.6877, 0.5552], ["O", 0.7574, 0.7521, 0.6977], ["O", 0.9359, 0.9835, 0.7462], ["Sc", 0.2277, 0.971, 0.9], ["Sc", 0.2877, 0.9433, 0.5522], ["O", 0.8947, 0.9136, 0.8962], ["O", 0.5815, 0.7295, 0.8853], ["O", 0.9608, 0.432, 0.7804], ["O", 0.2392, 0.8089, 0.8994], ["Sc", 0.5112, 0.9922, 0.937], ["Sc", 0.7889, 0.2303, 0.5734], ["Sc", 0.0454, 0.3183, 0.8145], ["Sc", 0.8393, 0.8418, 0.6432], ["O", 0.4382, 0.1688, 0.7127], ["Sc", 0.9089, 0.6945, 0.7072], ["O", 0.361, 0.7165, 0.7496], ["O", 0.3311, 0.4588, 0.8207], ["O", 0.602, 0.666, 0.9799], ["Sc", 0.2056, 0.7222, 0.7347], ["O", 0.0872, 0.2726, 0.8812], ["Sc", 0.0471, 0.9277, 0.5845], ["O", 0.1733, 0.6251, 0.4972], ["O", 0.0939, 0.3252, 0.6017], ["O", 0.5558, 0.7279, 0.7377], ["O", 0.236, 0.8072, 0.5283], ["O", 0.7085, 0.6222, 0.5882], ["Sc", 0.5816, 0.4107, 0.8166], ["Sc", 0.1968, 0.0986, 0.6471], ["O", 0.815, 0.3258, 0.7227], ["Sc", 0.7698, 0.1146, 0.6519], ["O", 0.7098, 0.9086, 0.7676], ["O", 0.893, 0.4791, 0.5951], ["Sc", 0.0143, 0.8386, 0.7631], ["O", 0.6086, 0.0864, 0.5049], ["O", 0.164, 0.5677, 0.8931], ["O", 0.1873, 0.2588, 0.8009], ["O", 0.3981, 0.6051, 0.5503], ["O", 0.6098, 0.3783, 0.7202], ["Sc", 0.4659, 0.8232, 0.7659], ["O", 0.6039, 0.3097, 0.8591], ["O", 0.2615, 0.0938, 0.5526], ["O", 0.7848, 0.1575, 0.7807], ["O", 0.418, 0.5181, 0.7274]]}, "structure_after_r2scan": {"lattice_angstrom": [[13.113, 0.0, 0.0], [0.0, 13.113, 0.0], [0.0, 0.0, 34.493]], "sites_fractional": [["In", 0.0116, 0.002, 0.4784], ["In", 0.249, 0.2781, 0.4786], ["In", 0.0352, 0.5507, 0.4827], ["In", 0.254, 0.7406, 0.4727], ["In", 0.4925, 0.015, 0.4734], ["In", 0.6872, 0.1993, 0.482], ["In", 0.4748, 0.4575, 0.4675], ["In", 0.7144, 0.7425, 0.4738], ["Sb", 0.11, 0.3872, 0.4319], ["Sb", 0.3597, 0.1364, 0.4303], ["Sb", 0.1229, 0.8698, 0.4287], ["Sb", 0.3868, 0.6247, 0.427], ["Sb", 0.6229, 0.351, 0.4258], ["Sb", 0.8665, 0.1245, 0.4372], ["Sb", 0.6188, 0.8865, 0.4256], ["Sb", 0.8672, 0.6235, 0.433], ["In", 0.9943, 0.2493, 0.3837], ["In", 0.2476, 0.9999, 0.3812], ["In", 0.9909, 0.7444, 0.3813], ["In", 0.2487, 0.5008, 0.3824], ["In", 0.4912, 0.242, 0.3783], ["In", 0.7557, 0.0031, 0.3811], ["In", 0.504, 0.7539, 0.3792], ["In", 0.7494, 0.4943, 0.3822], ["Sb", 0.125, 0.125, 0.3326], ["Sb", 0.375, 0.375, 0.3326], ["Sb", 0.125, 0.625, 0.3326], ["Sb", 0.375, 0.875, 0.3326], ["Sb", 0.625, 0.125, 0.3326], ["Sb", 0.875, 0.375, 0.3326], ["Sb", 0.625, 0.625, 0.3326], ["Sb", 0.875, 0.875, 0.3326], ["In", 0.0, 0.0, 0.2851], ["In", 0.25, 0.25, 0.2851], ["In", 0.0, 0.5, 0.2851], ["In", 0.25, 0.75, 0.2851], ["In", 0.5, 0.0, 0.2851], ["In", 0.75, 0.25, 0.2851], ["In", 0.5, 0.5, 0.2851], ["In", 0.75, 0.75, 0.2851], ["Sb", 0.125, 0.375, 0.2376], ["Sb", 0.375, 0.125, 0.2376], ["Sb", 0.125, 0.875, 0.2376], ["Sb", 0.375, 0.625, 0.2376], ["Sb", 0.625, 0.375, 0.2376], ["Sb", 0.875, 0.125, 0.2376], ["Sb", 0.625, 0.875, 0.2376], ["Sb", 0.875, 0.625, 0.2376], ["In", 0.0, 0.25, 0.1901], ["In", 0.25, 0.0, 0.1901], ["In", 0.0, 0.75, 0.1901], ["In", 0.25, 0.5, 0.1901], ["In", 0.5, 0.25, 0.1901], ["In", 0.75, 0.0, 0.1901], ["In", 0.5, 0.75, 0.1901], ["In", 0.75, 0.5, 0.1901], ["Sb", 0.125, 0.125, 0.1426], ["Sb", 0.375, 0.375, 0.1426], ["Sb", 0.125, 0.625, 0.1426], ["Sb", 0.375, 0.875, 0.1426], ["Sb", 0.625, 0.125, 0.1426], ["Sb", 0.875, 0.375, 0.1426], ["Sb", 0.625, 0.625, 0.1426], ["Sb", 0.875, 0.875, 0.1426], ["In", 0.996, 0.0061, 0.0907], ["In", 0.2574, 0.2426, 0.0933], ["In", 0.9959, 0.5009, 0.0944], ["In", 0.2542, 0.7438, 0.0932], ["In", 0.5, 0.003, 0.0943], ["In", 0.7521, 0.2515, 0.0948], ["In", 0.4914, 0.5045, 0.0935], ["In", 0.7574, 0.7468, 0.0952], ["Sb", 0.12, 0.368, 0.0487], ["Sb", 0.3945, 0.1359, 0.0423], ["Sb", 0.1394, 0.878, 0.0449], ["Sb", 0.363, 0.6104, 0.0404], ["Sb", 0.624, 0.3781, 0.0483], ["Sb", 0.8731, 0.1415, 0.0416], ["Sb", 0.6305, 0.8738, 0.0513], ["Sb", 0.8762, 0.6242, 0.0431], ["In", 0.0062, 0.2712, 0.9896], ["In", 0.301, 0.9736, 0.0007], ["In", 0.0502, 0.7121, 0.0047], ["In", 0.2226, 0.4744, 0.9902], ["In", 0.5659, 0.2265, 0.9933], ["In", 0.7374, 0.0063, 0.0011], ["In", 0.4966, 0.7565, 0.0059], ["In", 0.7007, 0.5412, 0.003], ["O", 0.5911, 0.1145, 0.766], ["O", 0.9304, 0.2155, 0.5667], ["Sc", 0.6817, 0.2309, 0.7466], ["Sc", 0.8769, 0.8045, 0.941], ["Sc", 0.3914, 0.6884, 0.5991], ["O", 0.4824, 0.3147, 0.7815], ["O", 0.5389, 0.7152, 0.5842], ["O", 0.0667, 0.5118, 0.6401], ["O", 0.0447, 0.6747, 0.7449], ["Sc", 0.7664, 0.2467, 0.8326], ["O", 0.204, 0.2592, 0.5351], ["Sc", 0.3343, 0.2995, 0.8001], ["O", 0.062, 0.0456, 0.8179], ["O", 0.4994, 0.3317, 0.6619], ["O", 0.9222, 0.1272, 0.6779], ["Sc", 0.6599, 0.3322, 0.6657], ["Sc", 0.7352, 0.4732, 0.5987], ["O", 0.8575, 0.7658, 0.7652], ["Sc", 0.1462, 0.6795, 0.923], ["Sc", 0.2432, 0.9467, 0.7238], ["O", 0.383, 0.3682, 0.578], ["Sc", 0.5728, 0.5231, 0.735], ["Sc", 0.4268, 0.4326, 0.6297], ["O", 0.5476, 0.4497, 0.5197], ["Sc", 0.2084, 0.0853, 0.8145], ["Sc", 0.967, 0.2223, 0.6273], ["Sc", 0.3448, 0.2052, 0.5718], ["O", 0.1613, 0.6184, 0.9774], ["Sc", 0.9372, 0.2519, 0.7122], ["O", 0.1256, 0.9985, 0.6875], ["O", 0.8645, 0.9331, 0.9755], ["Sc", 0.4141, 0.654, 0.6926], ["O", 0.0759, 0.1059, 0.6076], ["O", 0.6066, 0.2847, 0.94], ["Sc", 0.9302, 0.0911, 0.79], ["O", 0.9193, 0.5213, 0.719], ["O", 0.6918, 0.2786, 0.5321], ["O", 0.1595, 0.8512, 0.7596], ["O", 0.4186, 0.9112, 0.5074], ["O", 0.9204, 0.2236, 0.8362], ["O", 0.3975, 0.9393, 0.7476], ["O", 0.2592, 0.033, 0.9482], ["O", 0.3686, 0.142, 0.8116], ["O", 0.5002, 0.1926, 0.5699], ["Sc", 0.8057, 0.8937, 0.7277], ["O", 0.7929, 0.3167, 0.8852], ["O", 0.3046, 0.3164, 0.7417], ["O", 0.8478, 0.7644, 0.5929], ["Sc", 0.812, 0.8316, 0.8176], ["Sc", 0.0401, 0.4643, 0.5857], ["O", 0.9751, 0.8242, 0.8231], ["Sc", 0.3106, 0.4714, 0.545], ["Sc", 0.6675, 0.0267, 0.804], ["O", 0.6074, 0.8963, 0.5656], ["Sc", 0.2619, 0.4633, 0.7202], ["Sc", 0.5415, 0.8543, 0.6226], ["Sc", 0.5946, 0.1858, 0.8957], ["O", 0.694, 0.1199, 0.8568], ["Sc", 0.5588, 0.3367, 0.5624], ["Sc", 0.5861, 0.6429, 0.8397], ["O", 0.5533, 0.4772, 0.5963], ["O", 0.5188, 0.9856, 0.8224], ["Sc", 0.0491, 0.5089, 0.7521], ["Sc", 0.6539, 0.6331, 0.9244], ["Sc", 0.1709, 0.1585, 0.92], ["Sc", 0.4434, 0.0785, 0.7644], ["Sc", 0.8171, 0.4409, 0.7577], ["O", 0.7208, 0.5646, 0.7467], ["Sc", 0.4287, 0.098, 0.6584], ["O", 0.4711, 0.1077, 0.9036], ["O", 0.4302, 0.7747, 0.6537], ["O", 0.6272, 0.5218, 0.8731], ["Sc", 0.7681, 0.9995, 0.885], ["Sc", 0.4029, 0.0409, 0.8562], ["O", 0.6805, 0.7783, 0.6325], ["O", 0.701, 0.9043, 0.8473], ["O", 0.4003, 0.8529, 0.5857], ["Sc", 0.675, 0.398, 0.9052], ["O", 0.4254, 0.9091, 0.8926], ["O", 0.0191, 0.7474, 0.9463], ["Sc", 0.2067, 0.5228, 0.8383], ["O", 0.673, 0.1879, 0.6884], ["O", 0.0952, 0.4202, 0.8451], ["O", 0.1991, 0.3638, 0.9475], ["O", 0.1898, 0.5267, 0.5757], ["Sc", 0.0976, 0.3999, 0.9061], ["Sc", 0.6966, 0.6479, 0.6664], ["O", 0.7167, 0.0943, 0.5955], ["O", 0.7069, 0.4942, 0.9472], ["O", 0.2361, 0.7112, 0.6091], ["O", 0.8621, 0.9968, 0.8312], ["O", 0.0483, 0.797, 0.5581], ["O", 0.242, 0.8091, 0.6923], ["Sc", 0.1286, 0.3556, 0.6599], ["O", 0.7778, 0.7057, 0.9318], ["O", 0.9608, 0.9227, 0.629], ["O", 0.2426, 0.6052, 0.6947], ["O", 0.3203, 0.9947, 0.6684], ["O", 0.6071, 0.0797, 0.9764], ["O", 0.5938, 0.7085, 0.5115], ["O", 0.1446, 0.2118, 0.6801], ["O", 0.5266, 0.5411, 0.7974], ["O", 0.8616, 0.6482, 0.6599], ["Sc", 0.2884, 0.8544, 0.642], ["Sc", 0.9794, 0.9799, 0.6844], ["O", 0.2686, 0.4237, 0.6594], ["O", 0.0024, 0.5807, 0.542], ["Sc", 0.9236, 0.2431, 0.8979], ["O", 0.5592, 0.5941, 0.6839], ["Sc", 0.705, 0.7551, 0.5714], ["Sc", 0.6967, 0.7147, 0.7599], ["O", 0.7089, 0.7089, 0.8184], ["Sc", 0.5028, 0.8151, 0.5374], ["O", 0.2325, 0.0833, 0.7549], ["O", 0.3207, 0.1666, 0.6266], ["Sc", 0.3329, 0.79, 0.8549], ["Sc", 0.9956, 0.9473, 0.8545], ["O", 0.0527, 0.1411, 0.9598], ["O", 0.9706, 0.3417, 0.6677], ["O", 0.2802, 0.931, 0.8401], ["Sc", 0.1731, 0.2173, 0.7392], ["Sc", 0.0783, 0.1837, 0.5579], ["Sc", 0.9063, 0.4922, 0.6588], ["O", 0.3379, 0.4058, 0.4918], ["O", 0.2951, 0.6518, 0.833], ["O", 0.119, 0.4005, 0.72], ["Sc", 0.5582, 0.579, 0.5515], ["O", 0.0821, 0.993, 0.9039], ["O", 0.5278, 0.0098, 0.627], ["O", 0.8646, 0.1093, 0.9152], ["Sc", 0.5856, 0.0586, 0.5726], ["O", 0.6328, 0.9533, 0.914], ["O", 0.2052, 0.5435, 0.7714], ["O", 0.8051, 0.7738, 0.5201], ["O", 0.4316, 0.8911, 0.9807], ["O", 0.38, 0.5787, 0.6386], ["O", 0.0545, 0.0357, 0.533], ["O", 0.6737, 0.3307, 0.6027], ["O", 0.7932, 0.9583, 0.6752], ["O", 0.0173, 0.2076, 0.7591], ["O", 0.71, 0.3551, 0.7948], ["Sc", 0.216, 0.571, 0.6388], ["Sc", 0.9221, 0.7167, 0.5494], ["Sc", 0.5634, 0.8657, 0.8664], ["O", 0.942, 0.8253, 0.6982], ["O", 0.2018, 0.9384, 0.6019], ["O", 0.8172, 0.2366, 0.6333], ["O", 0.739, 0.4815, 0.6563], ["O", 0.2506, 0.098, 0.8756], ["Sc", 0.3714, 0.5757, 0.7882], ["O", 0.9718, 0.3522, 0.939], ["Sc", 0.9634, 0.021, 0.9414], ["O", 0.4735, 0.769, 0.8257], ["Sc", 0.4551, 0.3092, 0.7204], ["Sc", 0.161, 0.6892, 0.5551], ["O", 0.7486, 0.753, 0.7049], ["O", 0.9335, 0.9729, 0.7485], ["Sc", 0.2293, 0.9497, 0.9004], ["Sc", 0.3011, 0.9325, 0.552], ["O", 0.8932, 0.9077, 0.8996], ["O", 0.573, 0.7233, 0.8892], ["O", 0.9567, 0.4175, 0.7833], ["O", 0.233, 0.7907, 0.9015], ["Sc", 0.5033, 0.9851, 0.9389], ["Sc", 0.7778, 0.2266, 0.5776], ["Sc", 0.0409, 0.3032, 0.8145], ["Sc", 0.8468, 0.8187, 0.6466], ["O", 0.4381, 0.1593, 0.7125], ["Sc", 0.9027, 0.6805, 0.7159], ["O", 0.3532, 0.7048, 0.7525], ["O", 0.3305, 0.4416, 0.823], ["O", 0.5952, 0.6504, 0.9802], ["Sc", 0.2005, 0.7128, 0.7358], ["O", 0.0833, 0.2497, 0.8871], ["Sc", 0.0554, 0.9428, 0.5858], ["O", 0.169, 0.623, 0.4975], ["O", 0.0827, 0.3189, 0.602], ["O", 0.5519, 0.7154, 0.7453], ["O", 0.2512, 0.7944, 0.5285], ["O", 0.7099, 0.6006, 0.5688], ["Sc", 0.5707, 0.3963, 0.8166], ["Sc", 0.1939, 0.0856, 0.6466], ["O", 0.8075, 0.3187, 0.7246], ["Sc", 0.7639, 0.1029, 0.6549], ["O", 0.7097, 0.8981, 0.7722], ["O", 0.889, 0.4597, 0.6003], ["Sc", 0.0115, 0.8305, 0.7662], ["O", 0.6048, 0.0804, 0.5073], ["O", 0.1577, 0.5504, 0.8959], ["O", 0.1842, 0.2435, 0.8017], ["O", 0.3935, 0.5968, 0.5505], ["O", 0.6055, 0.3722, 0.7227], ["Sc", 0.4563, 0.8114, 0.7694], ["O", 0.5925, 0.3071, 0.8618], ["O", 0.3143, 0.0775, 0.5459], ["O", 0.7814, 0.15, 0.7822], ["O", 0.4121, 0.5073, 0.7309]]}, "definitions": "The barrier for holes is the channel's valence edge less the insulator's, and that for electrons is the insulator's conduction edge less the channel's. By our own rule, the glass's valence edge passes over one filled level for every 20 anions, which in oxides usually puts it 0.2 to 0.7 eV under the highest, and with nitrogen can put it further. Its conduction edge passes over up to as many empty levels that are spread over fewer than ten atoms.", "notes_on_the_results": {"caveats": ["The channel has next to no gap in this calculation, and any that the real one has would lower the barrier for electrons."]}, "run_times": ["r²SCAN and HSE06 on the channel's crystal in our DFT code (8 atoms): 59 s on 16 vCPUs (AMD EPYC).", "melt, quench and vibrations of the glass with PET-MAD, 6 runs (105 atoms): 959 to 2,937 s each on 4 vCPUs (AMD EPYC, Intel Xeon).", "r²SCAN relaxation of the glass in our DFT code, 6 runs (105 atoms): 75 to 466 s each on 16 vCPUs (AMD EPYC, Intel Xeon).", "levels of the glass in our DFT code, once with HSE06 and twice with dielectric-dependent PBE0, 6 runs (105 atoms): 253 to 497 s each on 16 vCPUs (AMD EPYC).", "melt and quench of the insulator on the channel with PET-MAD, 10 runs (285 atoms): 761 to 2,322 s each on 16 vCPUs (AMD EPYC, Intel Xeon).", "r²SCAN relaxation of the stack in our DFT code, 10 runs (285 atoms): 417 to 1,262 s each on 16 vCPUs (AMD EPYC, Intel Xeon)."]}